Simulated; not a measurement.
{"formula": "Y3Pt5", "space_group": "Cmcm", "property": "relaxed structure and formation energy", "method": {"name": "r²SCAN", "program": "our DFT code", "known_error": "On alloys and other crystals with few anions or none in our tests, it missed measured formation enthalpies by 0.05 eV per atom and volumes by 1.5% on average. Its competing phases and elements may have used any of our builds. Put on one zero, their energies agreed within 0.13 meV per atom in nine of ten, but about one magnetic run in fifty ended in another state."}, "notes": ["A learned potential took the relaxation's first steps, and DFT finished it. No distortion of lower symmetry was looked for, except any that an order of spins or orbitals brings, so the crystal may be unstable against one.", "The values with spin–orbit coupling rest on a further run, with no atom moved. All the others leave it out. In our tests on six compounds, our DFT code and VASP differed by 0.01 eV per atom on average in the coupling's effect on the formation energy.", "The hull is built from a list of measured and predicted phases of these elements, in the same method. Most of those were relaxed by a learned potential and then loosely by DFT, which in a few left the potential's cell as it was.", "In our tests the cohesive energies of 22 transition metals missed by 0.4 eV per atom on average, and a compound carries its elements' errors in proportion.", "The states at the Fermi level are averaged over about 0.1 eV.", "A label such as Y1 counts that element's sites, in the structure's order.", "The formation energy is relative to hcp Y (ferromagnetic in r²SCAN, unlike the real metal; the moments lower that metal by about 40 meV per Y atom) and fcc Pt.", "Our list of phases has no other structure of this formula, so none was compared."], "structure": {"cell": {"a": 9.11, "b": 7.145, "c": 9.678}, "sites": [["Y", "4c", 0, 0.1248, 0.25], ["Y", "8e", 0.2981, 0, 0], ["Pt", "4c", 0, 0.5292, 0.25], ["Pt", "8f", 0, 0.1803, 0.5501], ["Pt", "8g", 0.225, 0.7859, 0.25]], "relaxed_in": "r²SCAN", "before_relaxation": {"source": "a calculated one from the Alexandria database", "space_group": "Cmcm", "cell": {"a": 9.182, "b": 7.163, "c": 9.75}, "sites": [["Y", "4c", 0, 0.1209, 0.25], ["Y", "8e", 0.2973, 0, 0], ["Pt", "4c", 0, 0.5262, 0.25], ["Pt", "8f", 0, 0.1826, 0.5484], ["Pt", "8g", 0.2252, 0.7852, 0.25]]}}, "values": {"formation_energy_eV_per_atom": -1.242, "energy_above_hull_meV_per_atom": 9, "cohesive_energy_eV_per_atom": 6.34, "band_gap_eV": 0.0, "states_at_fermi_level_per_eV_per_atom": 0.35, "unenhanced_sommerfeld_coefficient_mJ_per_K2_per_mol_of_atoms": 0.82, "density_g_per_cm3": 13.1, "volume_Å3_per_atom": 19.69, "magnetic_order": "none", "formation_energy_with_spin_orbit_eV_per_atom": -1.194, "band_gap_with_spin_orbit_eV": 0.0, "states_at_fermi_level_with_spin_orbit_per_eV_per_atom": 0.38, "dimensions_of_bonding": 3, "is_polar": false, "nearest_neighbours_Å": {"Pt–Pt": 2.75, "Y–Pt": 2.76}, "neighbours": {"Y1": "9 Pt at 2.76 to 3.17 Å", "Y2": "10 Pt at 2.94 to 3.17 Å and 5 Y (3 at 3.68 and 2 at 3.74 Å)", "Pt1": "6 Pt (2 at 2.75, 2 at 2.84 and 2 at 3.05 Å) and 5 Y (1 at 2.89 and 4 at 3.05 Å)", "Pt2": "4 Pt (1 at 2.75, 2 at 2.83 and 1 at 2.84 Å) and 6 Y at 2.91 to 3.04 Å", "Pt3": "4 Pt (1 at 2.75, 2 at 2.83 and 1 at 3.05 Å) and 6 Y (1 at 2.76, 2 at 2.94 and 3 at 3.17 Å)"}, "lowest_mixture_of_other_formulas": [{"formula": "YPt2", "space_group": "Cmcm", "share_of_atoms": 0.562, "formation_energy_eV_per_atom": -1.216, "structure_is_from": "our own calculations"}, {"formula": "Y3Pt4", "space_group": "R-3", "share_of_atoms": 0.438, "formation_energy_eV_per_atom": -1.296, "structure_is_by_analogy": true}], "energy_above_that_mixture_meV_per_atom": 9}, "notes_on_the_results": {"notes": ["The YPt₂ in the mixture lies 45 meV per atom below a measured form, which is in space group Fd-3m (COD 2310882).", "The relaxed crystal is itself among the listed phases, one from Alexandria.", "No lower state came from starting with parallel spins."]}, "run_times": {"relaxation_and_ground_state": ["The learned potential PET-MAD, first guess at the structure, which DFT may not use (16 atoms): 10 s on 4 vCPUs (AMD EPYC).", "Our DFT code, r²SCAN single point, 2 runs (16 atoms): 20 s (108 k-points, light settings) and 25 s (32 k-points, spin-polarised) on 4 vCPUs (AMD EPYC).", "Our DFT code, r²SCAN single point, 3 runs (16 atoms): from 9 s (108 k-points, spin-polarised, light settings) to 14 s (294 k-points) on 16 vCPUs, summing to 35 s.", "Our DFT code, r²SCAN relaxation (16 atoms, 144 k-points, 5 steps): 17 s on 16 vCPUs (AMD EPYC).", "Our DFT code, r²SCAN single point with band energies (16 atoms, 144 k-points, bands at 147 k-points): 24 s on 16 vCPUs (AMD EPYC).", "Our DFT code, r²SCAN single point with density of states (16 atoms, 75 k-points, 600-point k-mesh for the density of states): 19 s on 16 vCPUs (Intel Xeon).", "Our DFT code, r²SCAN+SOC single point with density of states (16 atoms, 75 k-points, 600-point k-mesh for the density of states): 60 s on 16 vCPUs (AMD EPYC).", "Together these used 45 vCPU-minutes."]}}